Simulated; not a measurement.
{"formula": "Mg3Zn4Al2", "space_group": "C2/m", "property": "optical response and colour of a metal", "method": {"name": "r²SCAN", "program": "dft", "known_error": "In our tests on 21 metals, its reflectance near 633 nm missed the measured one by 4 percentage points in the median, but by 19 to 28 in copper, TiN and AuAl₂, and in an earlier test by 38 in VN."}, "notes": ["The spectrum is that of independent particles, without local fields or spin–orbit coupling. The free electrons' damping isn't calculated, but taken as 0.1 eV. The transitions between bands are smeared by 0.1 eV, and their lifetimes, which would smooth peaks and dips, are left out.", "A reflectance is a flat surface's at normal incidence, and the colour is that of its mirror reflection in daylight. They and ε are means over polarisations. The film is free-standing and has that mean ε, and the sunlight is AM1.5G. The sphere is far smaller than the wavelength, and a value for a range is a mean over photon energy.", "The lowest plasmon is taken as the first energy at which ε₁ rises through zero with an ε₂ under 2, or under 5 if that zero is sharp. The strongest peak of energy loss can lie far higher. Over 8 eV ε₁ often grazes zero, so the plasmon can be many eV wide, and another zero could have counted. Its energy hasn't been tested against measurement."], "structure": {"cell": {"a": 9.787, "b": 4.363, "c": 8.276, "beta": 118.13}, "sites": [["Mg", "2a", 0, 0, 0], ["Mg", "4i", 0.3365, 0, 0.3264], ["Zn", "4i", 0.0767, 0, 0.4127], ["Zn", "4i", 0.298, 0, 0.9674], ["Al", "4i", 0.388, 0, 0.7234]], "relaxed_in": "r²SCAN", "starting_structure": "a calculated one from the Alexandria database"}, "values": {"unscreened_plasma_energy_of_free_electrons_eV": 7.23, "least_unscreened_plasma_energy_over_polarisations_eV": 6.75, "polarisation_of_plasmon_and_onset": "in the direction in which the crystal conducts best", "lowest_plasmon_eV": 12.7, "interband_onset_eV": null, "reflectance_percent": {"450 nm": 78, "550 nm": 80, "633 nm": 79, "650 nm": 79}, "permittivity_at_633_nm": {"ε1": -28, "ε2": 39}, "interband_ε2": {"0.5 eV": 106, "0.75 eV": 61, "1 eV": 35, "1.25 eV": 25, "1.5 eV": 33, "2 eV": 36, "3 eV": 11, "5 eV": 1.9}, "plasmonic_quality_−ε1/ε2_at_633_nm": 0.71, "colour_CIELAB": {"L*": 92, "a*": -1, "b*": 1, "C*": 2}, "sunlight_absorbed_by_an_opaque_piece_percent": 21, "daylight_through_a_10_nm_film_percent": 11, "width_of_hyperbolic_range_eV": 0.0, "absorption_of_a_small_sphere_in_water_um2_per_um3": {"400 to 700 nm": 7.1, "700 to 1350 nm": 2.7}, "mean_interband_ε2_from_800_to_2500_nm": 47}, "ground_state": {"method": "r²SCAN", "program": "dft", "energy_above_hull_meV_per_atom": 69, "magnetic_order": "none"}, "notes_on_the_results": {"notes": ["The free electrons' plasma energy is 7.23 eV (8.0 at 50° from c, 6.9 along b and 6.7 at 22° from a). The plasmon is given for light polarised in the direction in which the crystal conducts best. With the transitions between bands, the lowest plasmon lies at 12.70 eV, where that polarisation's ε₁ rises through zero and ε₂, with the free electrons' part, is 0.34.", "Up to 8 eV, the mean ε₂ of the transitions between bands has a local peak of 47 at 1.8 eV. For light polarised in the direction in which the crystal conducts best, the ε₂ of the transitions between bands is already over 1 at 0.3 eV, the lowest energy that is looked at, so no onset is given. A clear window, in which it stays under 1 just above the plasmon, is looked for only where the plasmon lies under 5 eV.", "At 633 nm, depending on the polarisation, the reflectance runs from 76 to 85%, a contrast of 8 points by the unrounded values.", "Between 0.5 and 5 eV, a small sphere of it in water absorbs with its most prominent peak at 1.32 eV, where its cross-section for each volume is 3.8 μm² per μm³ and ε is −3.3 + 24i for the polarisation that absorbs most. By 5 eV that cross-section has risen further, to 84. The sphere's plasmon needs ε₁ near −3.5 and a small ε₂.", "From 1.36 eV to 1.74 eV, ε₁ is negative for one polarisation and positive for another. But to count as hyperbolic it has to be larger in size than ε₂ in both, and no such range is 0.05 eV wide. Within that stretch it comes nearest at 1.52 eV, where ε is −39 + 23i at 53° from a and 11 + 39i along b."]}, "run_times": {"this_property": ["r²SCAN single point with independent-particle optics (9 atoms, 400 k-points, 200-point k-mesh for the optics, 91 bands, k·p interpolation between the k-points): 1.7 min on 4 vCPUs (AMD EPYC)."]}}